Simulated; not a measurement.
{"formula": "PH4Br", "space_group": "P4/nmm", "property": "lattice thermal conductivity", "of": {"temperature_K": 300}, "method": {"name": "the phonons' Boltzmann equation with three-phonon, four-phonon and isotope scattering, and wave-like tunnelling between branches, on forces from r²SCAN+rVV10", "program": "The DFT code, phono3py 4.13 and FourPhonon 1.3, with our own scripts for the force constants", "known_error": "In our tests near 300 K, some in PBEsol, crystals that were too anharmonic for this method or had imaginary modes came out at 0.3 to 4 times the measured value."}, "notes": ["The crystal is taken as perfectly ordered, and any mixing of its elements on one kind of site, as in a solid solution, would usually lower the conductivity, and greatly if their masses differ widely.", "Wavevectors q are in the reciprocal axes of the conventional cell.", "The remaining notes are on the crystal's structure and ground state.", "In a crystal of molecules, the gap in r²SCAN+rVV10 was typically 35 to 45% narrower than by G₀W₀ in our tests."], "caution": "Some of these results are doubtful; see the notes after them.", "values": {"conductivity_W_per_m_K": null}, "structure": {"origin_choice": 2, "cell": {"a": 5.921, "c": 4.353}, "sites": [["P", "2a", 0.75, 0.25, 0], ["H", "8i", 0.25, 0.5579, 0.1895], ["Br", "2c", 0.25, 0.25, 0.6145]], "relaxed_in": "r²SCAN+rVV10", "starting_structure": "a calculated one from the Materials Project"}, "ground_state": {"method": "r²SCAN+rVV10", "program": "dft", "energy_above_hull_meV_per_atom": 0, "magnetic_order": "none"}, "notes_on_the_results": {"notes": ["The conductivity isn't settled, since the calculation gives its phonons a mean width of 8.9% of their frequencies, which is too wide for the method, whose limit is 8%. That width may be the method's error, since the crystal has stiff bonds, with phonons up to 2472 cm⁻¹, and where such bonds swing, as in a molecular ion, this method can overstate four-phonon scattering. Without four-phonon scattering, whose calculated rates are unsure once they are so high, the mean width would be 1.7%. The fitted force constants give no imaginary phonon.", "Much of the heat would pass by tunnelling between modes, which this method overestimates in a crystal of weakly bound layers, chains or molecules. The solution itself came to 2.17 W/(m K), as a mean over directions. That and the figures below may be far off, and count as no values. In our tests, crystals that were too anharmonic mostly came out at 0.4 to 0.9 times their measured conductivities, but CuI at 4 times. The force constants were fitted to the forces in 76 randomly displaced supercells, with Born charges found by perturbation theory with r²SCAN.", "By direction, the solution came to 2.20 W/(m K) in the plane of a and b, and 2.11 along c. The lowest isn't settled, since much of it is tunnelling between modes, which this method overestimates across weakly bound layers or chains. The middle principal value, 2.20, may be too high, since 25% of it is tunnelling between modes, which this method overestimates across weakly bound chains or molecules.", "The heat capacity is 1.64 MJ/(m³ K). In displacements as large as classical thermal motion's, the cubic forces are 19% of the harmonic ones. The strongest bonds set that figure, which says little of a loosely held atom. Over all the modes, most of which carry little heat, the phonons' widths are on average 8.9% of their frequencies, and would be 1.7% without four-phonon scattering. Four-phonon collisions make 17% of the scattering of those that carry the heat.", "Half of the heat is carried by phonons below 52 cm⁻¹, and nine tenths below 107, in a spectrum that reaches 2472 and whose widest gap runs from 1110 to 2372. Half is carried by free paths of over 8.4 nm, in modes that hold 3.0% of the heat capacity. Half is carried by phonons that are faster than 1.8 km/s, and half by those that live longer than 4.0 ps. These medians follow whichever modes still carry the heat, so more scattering can raise them.", "By frequency, in steps of 20 cm⁻¹ from zero, the shares of the heat are 10, 27, 23, 19, 9, 6 and 3%, with 3% above 140. By branch, counted from the lowest at each wavevector, the first 6 carry 30, 16, 22, 7, 7 and 5%, and the other 30 together 13%.", "These are the 8 modes with the largest shares of the heat on this mesh of 891 wavevectors, each with its number of equivalent wavevectors, its frequency, speed and lifetime, and their joint share: branch 1 at q = (1/9, 0, 0), ×4, 11 cm⁻¹, 1.8 km/s, 97 ps, 4.1%; branch 3 at q = (1/9, 1/9, 0), ×4, 31 cm⁻¹, 3.4 km/s, 30 ps, 4.0%; branch 3 at q = (0, 0, 1/11), ×2, 25 cm⁻¹, 3.6 km/s, 28 ps, 2.9%; branch 3 at q = (1/9, 0, 0), ×4, 24 cm⁻¹, 3.7 km/s, 12 ps, 2.2%; branch 3 at q = (1/9, 0, 1/11), ×8, 37 cm⁻¹, 3.7 km/s, 5.8 ps, 2.0%; branch 1 at q = (1/9, 1/9, 1/11), ×8, 20 cm⁻¹, 1.8 km/s, 26 ps, 1.8%; branch 2 at q = (1/9, 0, 1/11), ×8, 20 cm⁻¹, 2.2 km/s, 14 ps, 1.8%; branch 1 at q = (1/9, 0, 1/11), ×8, 18 cm⁻¹, 1.9 km/s, 19 ps, 1.6%. The modes nearest Γ also stand for the longer waves that the mesh misses, so their shares, and those of the lowest frequencies, depend on the mesh. The four-phonon rates are sampled at random, so the lifetime and share of a mode that is scattered mostly that way can be far off.", "It would be 28% higher without four-phonon scattering, 1% higher with one isotope of each element, and 2% lower by relaxation times, which treat every collision as resisting the flow. Tunnelling between modes gives 26% of it, or 0.57 W/(m K), which is left out of the shares of the heat above. Our own correction for the longest sound waves, which phono3py's mesh samples poorly, gives 7% of the conductivity. In grains of 100 nm, whose walls scatter every phonon, it is 1.91 W/(m K), or 88% as much. That includes 0.57 W/(m K) of tunnelling, which was calculated again with the walls' scattering added to the modes' widths. Of the heat in those grains, tunnelling aside, half is carried below 57 cm⁻¹ and nine tenths below 113, and the lowest three branches carry 63%. Tunnelling isn't calculated again for the mean values without four-phonon scattering and with one isotope of each element, but is held at 0.57 W/(m K).", "By the fitted force constants, the lowest optical mode at Γ is 62 cm⁻¹, moving the atoms mostly perpendicular to c, with 90% of its kinetic energy on Br; and the lowest mode of the waves that double the cell, at X, is 46 cm⁻¹, moving the atoms mostly perpendicular to c, with 81% of its kinetic energy on Br and 16% on P. A mode can be low because its atoms are heavy, so these shares needn't show which atom is held most loosely.", "At 300 K its phonons are strongly damped. Heat then also shifts their frequencies, which is left out, and can change the value by a third or more. The widths and the four-phonon share may be too high, and the conductivity too low, since the crystal has stiff bonds, with phonons up to 2472 cm⁻¹, and where such bonds swing, as in a molecular ion, this method can overstate four-phonon scattering. Hydrogen's zero-point motion is large, and its effect on the force constants is left out. In our test, r²SCAN gave LiH 1.5 times its measured conductivity, and NaH 3 times a pressed pellet's.", "A separate calculation of its harmonic spectrum, by frozen waves, found no imaginary mode at its own wavevectors."]}, "run_times": {"this_property": ["Drawing of randomly displaced supercells: 1 s on 4 vCPUs (AMD EPYC).", "r²SCAN+rVV10 single point, 50 runs: from 4 s (48 atoms, 2×2×2 k-mesh) to 13 s (60 atoms, 4 k-points) on 16 vCPUs, summing to 5.5 min.", "r²SCAN+rVV10 single point, 30 runs: from 7 s (36 atoms, 2×2×2 k-mesh) to 16 s (48 atoms, 4 k-points) on 4 vCPUs (Intel Xeon), summing to 5.5 min.", "r²SCAN DFPT permittivity and Born charges with their ground state (12 atoms, 54 k-points, further k-points of its own for the field's response): 26 s on 4 vCPUs (Intel Xeon).", "phono3py and FourPhonon, phonon Boltzmann transport with three-phonon scattering and randomly sampled four-phonon processes, after a fit of force constants to given forces (12 atoms, 891 three-phonon q-points): 2.7 min on 16 vCPUs (AMD EPYC).", "Together these used 2.6 vCPU-hours."]}}